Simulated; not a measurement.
{"material": "amorphous Ti₆₀Bi₄₀ oxide", "nominal_atomic_percent": {"Bi": 14.29, "O": 64.29, "Ti": 21.43}, "how_its_cells_were_made": "The learned potential PET-MAD-S 1.6 cooled 6 melts of about 98 atoms (starting temperature 3300 to 4000 K) at 73 to 87 K/ps, with its pressure corrected to DFT's, to 45% of their starting temperature, and then to 300 K in a few ps. VASP, in r²SCAN+rVV10 without spin, then relaxed each glass's atoms and volume at 0 K. Springs kept the hot anions from pairing. So fast a quench leaves more disorder than a real glass has, and the composition may really crystallise or unmix.", "cell": "Number 3 of 6. One cell's values scatter about the glass's.", "atoms_in_the_cell": {"Bi": 14, "O": 63, "Ti": 21}, "structure": {"method": "A learned potential's quench, last relaxed in r²SCAN+rVV10 by our DFT code.", "cubic_cell_side_angstrom": 10.995, "positions_angstrom": {"Bi": [[4.77, 10.22, 3.24], [3.94, 6.98, 8.35], [7.49, 8.23, 8.97], [9.01, 3.09, 10.53], [3.47, 0.03, 8.73], [1.28, 4.69, 1.49], [2.64, 2.83, 4.69], [0.29, 8.4, 6.99], [8.47, 10.16, 3.79], [10.23, 7.61, 0.48], [0.13, 1.27, 2.2], [7.85, 2.4, 5.3], [5.48, 5.11, 0.34], [7.64, 10.78, 0.35]], "O": [[7.77, 1.59, 9.47], [9.12, 10.76, 1.85], [6.72, 9.48, 2.36], [6.7, 6.26, 4.63], [2.2, 4.2, 8.63], [9.29, 10.13, 10.03], [2.2, 1.07, 6.47], [2.42, 9.14, 7.17], [1.68, 10.7, 1.6], [1.83, 4.52, 3.52], [3.81, 10.93, 10.94], [7.08, 0.68, 6.54], [1.29, 10.17, 9.82], [10.74, 6.27, 2.42], [8.0, 4.95, 9.38], [5.65, 3.23, 4.75], [5.8, 6.71, 2.03], [6.92, 8.61, 5.67], [2.05, 4.49, 5.99], [8.66, 7.93, 3.14], [2.23, 7.21, 3.19], [3.33, 6.98, 6.0], [4.53, 10.59, 5.76], [0.79, 7.08, 5.27], [2.62, 9.94, 4.01], [9.51, 7.54, 9.21], [10.96, 2.88, 6.44], [10.97, 5.86, 7.53], [1.88, 2.46, 1.58], [8.25, 5.91, 1.5], [5.85, 10.62, 8.43], [3.65, 8.87, 1.74], [10.99, 9.0, 3.22], [10.61, 5.73, 10.59], [5.44, 3.99, 2.22], [6.91, 3.27, 7.46], [9.54, 0.95, 4.97], [0.55, 10.15, 5.69], [4.79, 8.18, 3.97], [8.05, 6.34, 7.26], [4.69, 1.95, 8.34], [4.66, 1.42, 2.02], [10.29, 3.69, 1.99], [3.61, 5.98, 0.98], [4.06, 3.25, 0.08], [5.46, 5.76, 6.77], [7.32, 2.02, 1.08], [5.09, 8.35, 7.19], [9.3, 5.81, 4.5], [7.73, 3.83, 3.33], [5.01, 4.49, 9.06], [4.19, 5.71, 4.02], [7.55, 8.3, 0.15], [1.0, 1.62, 4.24], [1.34, 8.18, 0.81], [10.35, 3.8, 8.85], [5.99, 6.74, 9.28], [9.55, 8.21, 5.56], [10.61, 0.52, 7.81], [6.99, 1.08, 3.73], [2.53, 1.77, 9.84], [10.54, 1.52, 10.79], [3.55, 8.61, 9.77]], "Ti": [[10.45, 7.33, 3.94], [6.54, 1.54, 8.14], [3.93, 7.09, 2.44], [9.11, 4.94, 2.74], [6.28, 2.28, 2.47], [8.15, 7.0, 5.58], [5.95, 10.02, 6.64], [5.19, 7.26, 5.52], [2.42, 10.35, 5.83], [3.28, 1.65, 0.67], [9.69, 5.67, 8.93], [0.06, 1.1, 6.02], [2.56, 9.4, 0.02], [10.72, 0.15, 9.57], [6.52, 5.02, 8.06], [3.59, 3.22, 9.23], [5.81, 4.74, 3.88], [2.32, 6.01, 4.85], [0.69, 4.17, 7.53], [7.3, 7.7, 1.88], [1.68, 9.11, 2.63]]}}, "density": {"method": "The volume that VASP's r²SCAN+rVV10 gave after the learned potential's quench.", "known_error": "It was 4% from the measured density (root mean square) in 45 oxide glasses and dense films.", "g_per_cm3": 6.17}, "thermal_conductivity": {"method": "Calculated by the harmonic theory of Allen and Feldman, in r²SCAN+rVV10 without spin, by our plane-wave PAW DFT code. That relaxed the cell's atoms again at its volume, to 0.003 eV/Å, and found its force constants by perturbation theory, at 500 eV and Γ. They were interpolated to 4×4×4 wavevectors, with the long-ranged forces of the Born charges. A mode's diffusivity sums its couplings to the others by the heat flux, and we gave that sum's delta function a Gaussian's standard deviation of 1.1 meV, which is four spacings of the lower half of the modes. The modes have Bose–Einstein statistics, and the structure is frozen at every temperature. Anharmonicity, the long free paths of sound waves, any electrons' heat and a film's interfaces are left out.", "known_error": "It usually reads low, and it failed its check on films. For about 55 bulk oxide glasses at room temperature, it gave a median 0.8 of the measured value, and 0.65 to 1.1 for eight in ten. About a quarter of those were measured as diffusivities, which we multiplied by our own heat capacities. For 19 oxide and nitride films the median was 0.8 too, but that range was 0.5 to 1.6, and it predicted the changes between one laboratory's films no better than assuming none. In–Zn and In–Ga–Zn oxides read 0.45 to 0.75, and no oxide of Hf or Zr could be checked. Other temperatures are nearly unchecked, and the cold values can be much lower still, as Si₃N₄'s was at 100 K.", "at_300_k_w_per_m_k": 0.813, "along_x_y_and_z_at_300_k_w_per_m_k": [0.84, 0.828, 0.77], "by_temperature_w_per_m_k": {"100 K": 0.371, "150 K": 0.54, "200 K": 0.663, "250 K": 0.751, "300 K": 0.813, "400 K": 0.89, "500 K": 0.933, "600 K": 0.959}}, "dielectric_response": {"method": "Perturbation theory in r²SCAN+rVV10 by our DFT code, on a shifted 2×2×2 mesh, with the ions' part from the harmonic modes at Γ. One soft mode can dominate that part in a cell.", "known_error": "These weren't themselves checked against measurements. In 356 oxide cells both constants were a median 2% above those of a method in VASP, whose static constant erred by about 25% against measured oxides. That one was 1.6 to 1.8 times too high for five of nine films with much La or Zr, and only 0.4 to 0.6 of the four highest measured constants, those of Nb₂O₅, SrTa₂O₆, LaLuO₃ and a bismuth borate.", "electronic_dielectric_constant": 5.51, "static_dielectric_constant": 36.3, "mean_born_charges_e": {"Bi": 4.6, "O": -2.74, "Ti": 5.14}}, "run_times": ["r²SCAN+rVV10 relaxation, perturbation theory with a field and Allen–Feldman sums in our DFT code (98 atoms): 708 s on 16 vCPUs (AMD EPYC)."]}